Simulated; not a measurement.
{"formula": "Cr2Ni5Rh5", "space_group": "C2/m", "property": "plasma frequency and Fermi velocity", "method": {"name": "r²SCAN", "program": "The DFT code and BoltzTraP2 26.3.1", "known_error": "In our tests on 28 metals, its plasma frequencies missed the measured ones by 13% in the median and were mostly too high, most of all in the magnets Fe and FeSn, at 1.7 and 2.6 times the measured."}, "notes": ["BoltzTraP2 interpolated the bands from 9044 irreducible k-points. The sums over the Fermi surface are at 300 K, without spin–orbit coupling. The plasma frequency is Drude's, unscreened. All electrons are taken to have one mean free path λ, which isn't calculated. Correlations that make electrons heavier are left out.", "These are the figures of the magnetic order that is given, and can change much with that order.", "The remaining notes are on the crystal's structure and ground state.", "r²SCAN puts the magnetic metals Cr, Fe and Co too low in energy beside many of their compounds, so one that has been made can seem unstable, most of all where that element is among its competing phases.", "r²SCAN can give a metal moments that are too large, or that the real one lacks, and can choose the wrong order."], "caution": "The crystal's structure or ground state is in some doubt; see the notes after the results.", "values": {"plasma_frequency_eV": 4.37, "rms_fermi_velocity_1e5_m_per_s": 3.03, "resistivity_times_mean_free_path_1e-16_ohm_m2": 8.89, "lowest_plasma_frequency_eV": 3.87, "highest_plasma_frequency_eV": 4.88, "resistivity_times_mean_free_path_along_best_axis_1e-16_ohm_m2": 7.14, "resistivity_times_mean_free_path_along_worst_axis_1e-16_ohm_m2": 11.2, "spin_polarisation_of_current_percent": 0}, "structure": {"cell": {"a": 11.17, "b": 3.661, "c": 8.188, "beta": 117.12}, "sites": [["Cr", "4i", 0.3418, 0, 0.0054], ["Ni", "2a", 0, 0, 0], ["Ni", "4i", 0.0826, 0, 0.7486], ["Ni", "4i", 0.1647, 0, 0.4993], ["Rh", "2d", 0, 0.5, 0.5], ["Rh", "4i", 0.2503, 0, 0.2432], ["Rh", "4i", 0.4171, 0, 0.7504]], "relaxed_in": "r²SCAN", "starting_structure": "a calculated one from the Alexandria database"}, "ground_state": {"method": "r²SCAN", "program": "dft", "energy_above_hull_meV_per_atom": 86, "magnetic_order": "ferrimagnetic"}, "notes_on_the_results": {"notes": ["The plasma frequency is 4.88 eV along b, 4.30 at 14° from a and 3.87 at 14° from the normal to the ab plane, with a root mean square of 4.37.", "The resistivity times λ is 7.14 × 10⁻¹⁶ Ω m² along b, 9.25 at 5° from [10−1] and 11.2 at 21° from the normal to the ab plane, with a harmonic mean of 8.89.", "The mean plasma frequency is 3.09 eV for the spin of the positive moments and 3.09 eV for the spin of the negative moments, which add in squares. In these sums the two spins have 0.28 and 0.71 states per eV and atom, with root-mean-square velocities of 4.01 and 2.54 × 10⁵ m/s. With one relaxation time, the current's spin polarisation is 0%.", "The remaining notes are on the crystal's structure and ground state.", "The ground state leaves out spin–orbit coupling, which is strong on Rh, and can change or remove the moments, and with them the order and any gap."]}, "run_times": {"this_property": ["r²SCAN single point with band energies, 43 runs (12 atoms, 784 k-points, spin-polarised): from 36 s (bands at 144 k-points) to 2.9 min (bands at 362 k-points) on 16 vCPUs, summing to 47 min.", "BoltzTraP2, band interpolation and Boltzmann transport, 4 runs (12 atoms, 23 bands): from 7 s (144 irreducible k-points) to 69 s (2,886 irreducible k-points) on 4 vCPUs (AMD EPYC), summing to 97 s.", "BoltzTraP2, band interpolation and Boltzmann transport (12 atoms, 23 bands, 9,044 irreducible k-points): 4.3 min on 32 vCPUs (AMD EPYC).", "Together these used 15 vCPU-hours."]}}